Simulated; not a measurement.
{"formula": "C2H5CuINS", "space_group": "P31c", "property": "refractive index and optical absorption", "method": {"name": "r²SCAN+rVV10 by independent particles, moved to HSE06's gap, without excitons, local fields, phonons or spin–orbit coupling", "program": "dft", "known_error": "In our tests on 54 crystals with direct gaps over 1.2 eV, it missed the refractive index measured below the gap by 3% on average, while Abbe numbers were about a quarter too high, and absorption near the edge was often only half the measured."}, "notes": ["Local fields, which are strong in a molecule or a molecular ion, would lower the index most along its bonds, and can halve the birefringence. If p, d or f levels of I form a band edge, spin–orbit coupling mixes them, which can brighten a weak or forbidden transition, though not one that parity forbids.", "The onsets share the error of HSE06's gap. In our tests on 80 compounds of Cu or Ag, HSE06 missed the measured gap by 0.35 eV on average, and was usually too narrow.", "The remaining notes are on the crystal's structure and ground state.", "r²SCAN binds monovalent Cu in halides too weakly against divalent Cu and the metal, by 0.3 to 0.5 eV for each Cu atom in our tests against measurement. So it makes the real CuCl, CuBr and CuI unstable, and halides with less Cu too stable.", "r²SCAN+rVV10 puts Cu's and Ag's filled d levels too high, so such a compound's gap is typically 0.6 to 1.1 eV too narrow, and can close."], "caution": "Some of these results are doubtful; see the notes after them.", "values": {"refractive_index_at_long_wavelengths": 1.95, "electronic_permittivity": 3.8, "refractive_index_at_589_nm": 2.04, "refractive_index_at_589_nm_by_polarisation": {"across c": 2.09, "along c": 1.93}, "birefringence_at_long_wavelengths": 0.13, "birefringence_at_589_nm": 0.155, "abbe_number": null, "onset_of_direct_absorption_at_1_per_μm_eV": 3.07, "onset_above_band_gap_eV": 0.5, "onset_of_direct_absorption_at_10_per_μm_eV": 3.58, "direct_absorption_at_589_nm_per_μm": 0, "efficiency_of_an_ideal_solar_cell_0.5_μm_thick_by_direct_absorption_percent": 4.0}, "structure": {"cell": {"a": 11.667, "c": 7.95}, "sites": [["N", "6c", 0.0101, 0.2534, 0], ["H", "6c", 0.0737, 0.2379, 0.4873], ["H", "6c", 0.099, 0.2605, -0.0255], ["H", "6c", 0.1181, 0.5596, 0.9544], ["H", "6c", 0.1425, 0.5293, 0.1647], ["H", "6c", 0.2114, 0.4795, 0.9989], ["Cu", "6c", 0.1421, 0.6833, 0.546], ["C", "6c", 0.0025, 0.3598, 1.0303], ["C", "6c", 0.1271, 0.4896, 1.0368], ["S", "6c", 0.1467, 0.4953, 0.5647], ["I", "6c", -0.0133, 0.698, 0.7875]], "relaxed_in": "r²SCAN+rVV10", "starting_structure": "a measured one from the Crystallography Open Database"}, "ground_state": {"method": "r²SCAN+rVV10", "program": "dft", "energy_above_hull_meV_per_atom": 144, "magnetic_order": "none"}, "notes_on_the_results": {"notes": ["Every transition is moved up by 0.90 eV, which makes the least direct gap 2.57 eV, as in HSE06. That is also its band gap.", "The transition across r²SCAN+rVV10's least direct gap, at Γ, is forbidden or nearly so: its Kane energy 2|p|²/m is under 0.01 eV. The first transition at that point whose mean Kane energy is 1 eV or more lies 1.30 eV higher.", "Direct absorption that is under 1 per μm, but can still matter in a thick piece, begins at the least direct gap of 2.57 eV.", "The polarisations' onsets lie close together: their spread, from where one reaches 1 per μm to where all do, is 0.01 eV.", "Up to 10 eV, the mean ε₂, smoothed by 0.1 eV, has peaks of 2.6 at 4.2 eV, 3.2 at 6.0 eV and 4.7 at 8.2 eV.", "The mean index rises by 0.0802 from 656 to 486 nm, for an Abbe number of 12.9, which doesn't count, since the crystal absorbs at or near those wavelengths.", "Sunlight (AM1.5G) offers 5.4 mA/cm² above the band gap of 2.57 eV, of which a film 500 nm thick on a mirror, with no reflection at its front, absorbs 1.9. With only the radiative loss of a perfect absorber with that gap, a film's efficiency would be 4.0%.", "Spin–orbit coupling, which is left out, narrows the least direct gap by 0.10 eV, and may move the onsets by as much.", "The remaining notes are on the crystal's structure and ground state.", "The crystal's relaxation moved far from the starting structure."]}, "run_times": {"this_property": ["HSE06 single point with band energies (66 atoms, 12 k-points, bands at 2 k-points): 86 s on 32 vCPUs (AMD EPYC).", "r²SCAN+rVV10 single point with independent-particle optics (66 atoms, 24 k-points, 378 bands, k·p interpolation between the k-points): 96 s on 16 vCPUs (AMD EPYC).", "r²SCAN+rVV10 single point with independent-particle optics (66 atoms, 24 k-points, 1 k-point for the optics, 93 empty bands): 68 s on 16 vCPUs (AMD EPYC).", "Together these used 90 vCPU-minutes."]}}